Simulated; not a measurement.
{"formula": "La6CuIn2", "space_group": "P-62m", "property": "magnetic ground state among collinear orders", "method": {"name": "r²SCAN", "program": "dft", "known_error": "On metals with no moment on V to Ni or in an f shell in our tests, it told rightly whether a magnet has a net moment or is an antiferromagnet in 4 of 7, gave moments to 7 of 18 that have no magnetic order, and made weak magnets' moments several times too large. Its competing phases and elements may have used any of our builds. Put on one zero, their energies agreed within 0.13 meV per atom in nine of ten, but about one magnetic run in fifty ended in another state."}, "notes": ["The moments are spins alone, and a site's is that within a sphere whose radius is about 0.4 of its atom's shortest bond.", "A label such as La1 counts that element's sites, in the structure's order.", "r²SCAN can give a metal moments that are too large, or that the real one lacks, and can choose the wrong order."], "caution": "Some of these results are doubtful; see the notes after them.", "structure": {"cell": {"a": 9.199, "c": 3.935}, "sites": [["La", "3f", 0.4041, 0, 0], ["La", "3g", 0.7549, 0, 0.5], ["Cu", "1a", 0, 0, 0], ["In", "2d", "1/3", "2/3", 0.5]], "relaxed_in": "r²SCAN", "starting_structure": "a calculated one from the Alexandria database"}, "values": {"magnetic_order": "antiferromagnetic", "kind_of_order_is_decided_in_this_method": false, "net_moment_μB_per_formula_unit": 0.0, "site_moments_μB": {"La1": [0.11, -0.11], "La2": [0.15, -0.15, 0.0]}, "list_of_orders": [{"order": "the ground state's order (spins opposed in all of the La1–La2 pairs at 3.76 Å and all at 6.63 Å)", "energy_meV_per_magnetic_atom": -10.3}, {"order": "parallel spins on La1 and La2 with the smaller La1 opposed", "energy_meV_per_magnetic_atom": -7.2}, {"order": "weak moments", "energy_meV_per_magnetic_atom": -6.7}, {"order": "parallel spins (0.3 μB on La)", "energy_meV_per_magnetic_atom": 0}]}, "ground_state": {"method": "r²SCAN", "program": "dft", "energy_above_hull_meV_per_atom": 38}, "notes_on_the_results": {"notes": ["By their coarse meshes of k-points, the list's energies can be several meV off.", "The magnetic order is undecided, since the lowest states are too close to rank with confidence. One of them has a net moment of 0.9 μB per formula unit, and the values are for another. Spins are opposed in 1/3 of the La1–La2 pairs at 3.79 Å and in none of the La1–La1 pairs at 3.93 Å. The spins form (110) layers 1.2 to 3.4 Å apart, two up and two down.", "This is the lowest state found from 13 collinear starts. The list's distances and energies, per magnetic atom, are from rougher runs with fewer k-points, on the structure relaxed from parallel spins. With the two compared states relaxed and with the full k-points, this state lies 1.4 meV per magnetic atom below the state whose large La spins are parallel. The list leaves out further states, from +6.4 up. The atoms that count as magnetic here are 2/3 of the La.", "In its magnetic order, a distortion shifts atoms by up to 0.04 Å, which is averaged out in the structure that is given."]}}